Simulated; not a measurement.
{"series": "A molecule parts over two of the surface's atoms (the etchant: HF; the proton's relay: none; the atoms to which its halves are drawn: a cation and OH)", "what_changes": "the surface and its site", "about": "These values are gathered from the members' own records, and the series may have further members that aren't given here. A pair of members is compared in the methods that have both. The methods disagree on it if two put it in opposite orders, each by more than any stated margin, and it's otherwise too close to tell if one is within that margin. Signs are counted likewise. A percentage is null where the mean size is within the margin. Agreement between methods doesn't show that they're right.", "quantities": [{"quantity": "the barrier from the lowest earlier minimum on the surface to the saddle, in eV", "methods_and_checks": ["Plane-wave PAW DFT on slabs in VASP 6.6.1, with no zero-point terms. A learned potential proposed the structures, r²SCAN+rVV10 converged them, and any other method is a single point on those. This sort of step hasn't been checked against measurements. Where 17 saddles from the same search were set against experiments, mostly for small molecules on silicon and metals, r²SCAN+rVV10's energy from the gas was off by 0.38 eV on average (70% of their mean size), and too low in 16. These checks, and any counts of repeated searches, are from calculations in our DFT code, another code. The quickest 26 of 28 steps that were searched afresh in both codes had the same sort of outcome, though in one a search found only a part of the path. Their r²SCAN+rVV10 barriers and other energies differed by a mean 0.018 eV (under 2%), and by at most 0.05 eV but for two reaction energies (0.13 and 0.28 eV), whose searches probably found different products. The other 2 weren't compared. RPBE has no dispersion term, so can put a state that dispersion binds, as it does a large adsorbed molecule, far too high. The methods' agreement is therefore also counted without it."], "members": [{"member": "AlN(10-10), with one OH on each top Al and one H on each top N; Al and OH", "r²SCAN+rVV10": 0.3, "HSE06-D3(BJ)": 0.37, "rev-vdW-DF2": 0.3, "RPBE": 0.51}, {"member": "GaN(10-10), with one OH on each top Ga and one H on each top N; Ga and OH", "r²SCAN+rVV10": 0.17, "HSE06-D3(BJ)": 0.27, "rev-vdW-DF2": 0.22, "RPBE": 0.4}, {"member": "amorphous Ta₂O₅ with 4.7 OH per nm²; Ta and OH", "note": "Its own record lists a doubt. It counts from an adsorbed form off the path, and 0.20 eV of it in r²SCAN+rVV10 is only the rise from there to the path's start. Its path starts after some of the surface's atoms have changed their bonds, whose barrier wasn't calculated.", "r²SCAN+rVV10": 0.49, "HSE06-D3(BJ)": 0.57, "rev-vdW-DF2": 0.53, "RPBE": 0.74}, {"member": "hydroxylated MgO(111), with 13.1 bridging OH per nm²; Mg and OH", "note": "Its own record lists a doubt. Its saddle is very loose, or another motion's.", "r²SCAN+rVV10": 1.28, "HSE06-D3(BJ)": 1.16, "rev-vdW-DF2": 1.06, "RPBE": 0.75}, {"member": "hydroxylated bixbyite In₂O₃(111), with 3.4 bridging OH per nm²; In and OH", "note": "A path with no barrier was found."}, {"member": "hydroxylated bixbyite Y₂O₃(111), with 3.1 bridging OH per nm²; Y and OH", "note": "Only a later part of the step has a saddle. Its path starts after some of the surface's atoms have changed their bonds, whose barrier wasn't calculated."}, {"member": "hydroxylated hexagonal La₂O₃(0001), with 10.0 OH per nm²; La and OH", "note": "Only a later part of the step has a saddle."}, {"member": "hydroxylated monoclinic ZrO₂(-111), with 2.3 terminal OH, 2.3 bridging OH and 2.3 H₂O per nm²; Zr and OH", "note": "A path with no barrier was found."}, {"member": "hydroxylated rutile SnO₂(110), with 4.7 terminal OH and 4.7 bridging OH per nm²; Sn and OH", "note": "No saddle was found, and the barrier is unknown."}, {"member": "hydroxylated wurtzite ZnO(10-10), with 3.0 terminal OH, 3.0 bridging OH and 3.0 H₂O per nm²; Zn and OH", "r²SCAN+rVV10": 0.12, "HSE06-D3(BJ)": 0.2, "rev-vdW-DF2": 0.19, "RPBE": 0.29}, {"member": "hydroxylated α-Al₂O₃(1-102), with 4.1 terminal OH and 4.1 bridging OH per nm²; Al and OH", "note": "A path with no barrier was found."}, {"member": "hydroxylated β-Ga₂O₃(010), with 5.8 terminal OH and 5.8 bridging OH per nm²; Ga and OH", "r²SCAN+rVV10": 0.17, "HSE06-D3(BJ)": 0.23, "rev-vdW-DF2": 0.24, "RPBE": 0.26}], "agreement": {"margin": 0.03, "all methods but RPBE": {"on_each_member's_sign": {"agree": 6, "disagree": 0}, "on_each_pair's_order": {"agree": 12, "disagree": 0, "too_close_to_tell": 3}}, "all methods": {"on_each_member's_sign": {"agree": 6, "disagree": 0}, "on_each_pair's_order": {"agree": 11, "disagree": 0, "too_close_to_tell": 4}}, "HSE06-D3(BJ) against r²SCAN+rVV10": {"on_each_member's_sign": {"agree": 6, "disagree": 0}, "on_each_pair's_order": {"agree": 13, "disagree": 0, "too_close_to_tell": 2}, "mean_difference": 0.045, "mean_absolute_difference_as_percent_of_the_mean_size": 20.2, "mean_absolute_difference_in_changes_between_members_as_percent_of_their_mean_size": 17.0}, "rev-vdW-DF2 against r²SCAN+rVV10": {"on_each_member's_sign": {"agree": 6, "disagree": 0}, "on_each_pair's_order": {"agree": 13, "disagree": 0, "too_close_to_tell": 2}, "mean_difference": 0.00167, "mean_absolute_difference_as_percent_of_the_mean_size": 17.8, "mean_absolute_difference_in_changes_between_members_as_percent_of_their_mean_size": 24.2}, "RPBE against r²SCAN+rVV10": {"on_each_member's_sign": {"agree": 6, "disagree": 0}, "on_each_pair's_order": {"agree": 12, "disagree": 0, "too_close_to_tell": 3}, "mean_difference": 0.07, "mean_absolute_difference_as_percent_of_the_mean_size": 58.5, "mean_absolute_difference_in_changes_between_members_as_percent_of_their_mean_size": 63.3}}}, {"quantity": "the largest rise on the whole way from the reactants to the products, any desorption included, in eV", "methods_and_checks": ["Plane-wave PAW DFT on slabs in VASP 6.6.1, with no zero-point terms. A learned potential proposed the structures, r²SCAN+rVV10 converged them, and any other method is a single point on those. This sort of step hasn't been checked against measurements. Where 17 saddles from the same search were set against experiments, mostly for small molecules on silicon and metals, r²SCAN+rVV10's energy from the gas was off by 0.38 eV on average (70% of their mean size), and too low in 16. These checks, and any counts of repeated searches, are from calculations in our DFT code, another code. The quickest 26 of 28 steps that were searched afresh in both codes had the same sort of outcome, though in one a search found only a part of the path. Their r²SCAN+rVV10 barriers and other energies differed by a mean 0.018 eV (under 2%), and by at most 0.05 eV but for two reaction energies (0.13 and 0.28 eV), whose searches probably found different products. The other 2 weren't compared. RPBE has no dispersion term, so can put a state that dispersion binds, as it does a large adsorbed molecule, far too high. The methods' agreement is therefore also counted without it."], "members": [{"member": "AlN(10-10), with one OH on each top Al and one H on each top N; Al and OH", "r²SCAN+rVV10": 0.49, "HSE06-D3(BJ)": 0.37, "rev-vdW-DF2": 0.39, "RPBE": 0.51}, {"member": "GaN(10-10), with one OH on each top Ga and one H on each top N; Ga and OH", "r²SCAN+rVV10": 0.62, "HSE06-D3(BJ)": 0.58, "rev-vdW-DF2": 0.57, "RPBE": 0.4}, {"member": "amorphous Ta₂O₅ with 4.7 OH per nm²; Ta and OH", "note": "Its own record lists a doubt. Its path starts after some of the surface's atoms have changed their bonds, whose barrier wasn't calculated. In r²SCAN+rVV10 its surface after the step lies 0.98 eV above the lowest product found, so a better way to the gas may need up to that much less.", "r²SCAN+rVV10": 1.46, "HSE06-D3(BJ)": 1.44, "rev-vdW-DF2": 1.39, "RPBE": 1.06}, {"member": "hydroxylated MgO(111), with 13.1 bridging OH per nm²; Mg and OH", "note": "Its own record lists a doubt. Its saddle is very loose, or another motion's.", "r²SCAN+rVV10": 1.28, "HSE06-D3(BJ)": 1.16, "rev-vdW-DF2": 1.06, "RPBE": 0.75}, {"member": "hydroxylated bixbyite In₂O₃(111), with 3.4 bridging OH per nm²; In and OH", "note": "A path with no barrier was found. The rise from the adsorbed complex is unknown."}, {"member": "hydroxylated bixbyite Y₂O₃(111), with 3.1 bridging OH per nm²; Y and OH", "note": "Only a later part of the step has a saddle. Its path starts after some of the surface's atoms have changed their bonds, whose barrier wasn't calculated."}, {"member": "hydroxylated hexagonal La₂O₃(0001), with 10.0 OH per nm²; La and OH", "note": "Only a later part of the step has a saddle."}, {"member": "hydroxylated monoclinic ZrO₂(-111), with 2.3 terminal OH, 2.3 bridging OH and 2.3 H₂O per nm²; Zr and OH", "note": "A path with no barrier was found. The rise from the adsorbed complex is unknown."}, {"member": "hydroxylated rutile SnO₂(110), with 4.7 terminal OH and 4.7 bridging OH per nm²; Sn and OH", "note": "No saddle was found, and the barrier is unknown."}, {"member": "hydroxylated wurtzite ZnO(10-10), with 3.0 terminal OH, 3.0 bridging OH and 3.0 H₂O per nm²; Zn and OH", "r²SCAN+rVV10": 0.75, "HSE06-D3(BJ)": 0.7, "rev-vdW-DF2": 0.67, "RPBE": 0.29}, {"member": "hydroxylated α-Al₂O₃(1-102), with 4.1 terminal OH and 4.1 bridging OH per nm²; Al and OH", "note": "No saddle was found. In r²SCAN+rVV10 its surface after the step lies 0.29 eV above the lowest product found, so a better way to the gas may need up to that much less.", "r²SCAN+rVV10": 1.85, "HSE06-D3(BJ)": 1.73, "rev-vdW-DF2": 1.65, "RPBE": 1.04}, {"member": "hydroxylated β-Ga₂O₃(010), with 5.8 terminal OH and 5.8 bridging OH per nm²; Ga and OH", "note": "In r²SCAN+rVV10 its surface after the step lies 0.37 eV above the lowest product found, so a better way to the gas may need up to that much less.", "r²SCAN+rVV10": 1.21, "HSE06-D3(BJ)": 1.04, "rev-vdW-DF2": 1.01, "RPBE": 0.48}], "agreement": {"margin": 0.03, "all methods but RPBE": {"on_each_member's_sign": {"agree": 7, "disagree": 0}, "on_each_pair's_order": {"agree": 21, "disagree": 0}}, "all methods": {"on_each_member's_sign": {"agree": 7, "disagree": 0}, "on_each_pair's_order": {"agree": 16, "disagree": 3, "too_close_to_tell": 2}}, "HSE06-D3(BJ) against r²SCAN+rVV10": {"on_each_member's_sign": {"agree": 7, "disagree": 0}, "on_each_pair's_order": {"agree": 21, "disagree": 0}, "mean_difference": -0.0914, "mean_absolute_difference_as_percent_of_the_mean_size": 8.4, "mean_absolute_difference_in_changes_between_members_as_percent_of_their_mean_size": 10.8}, "rev-vdW-DF2 against r²SCAN+rVV10": {"on_each_member's_sign": {"agree": 7, "disagree": 0}, "on_each_pair's_order": {"agree": 21, "disagree": 0}, "mean_difference": -0.131, "mean_absolute_difference_as_percent_of_the_mean_size": 12.0, "mean_absolute_difference_in_changes_between_members_as_percent_of_their_mean_size": 14.1}, "RPBE against r²SCAN+rVV10": {"on_each_member's_sign": {"agree": 7, "disagree": 0}, "on_each_pair's_order": {"agree": 16, "disagree": 3, "too_close_to_tell": 2}, "mean_difference": -0.447, "mean_absolute_difference_as_percent_of_the_mean_size": 41.4, "mean_absolute_difference_in_changes_between_members_as_percent_of_their_mean_size": 57.9}}}, {"quantity": "the saddle's energy from the gas, in eV", "methods_and_checks": ["Plane-wave PAW DFT on slabs in VASP 6.6.1, with no zero-point terms. A learned potential proposed the structures, r²SCAN+rVV10 converged them, and any other method is a single point on those. This sort of step hasn't been checked against measurements. Where 17 saddles from the same search were set against experiments, mostly for small molecules on silicon and metals, r²SCAN+rVV10's energy from the gas was off by 0.38 eV on average (70% of their mean size), and too low in 16. These checks, and any counts of repeated searches, are from calculations in our DFT code, another code. The quickest 26 of 28 steps that were searched afresh in both codes had the same sort of outcome, though in one a search found only a part of the path. Their r²SCAN+rVV10 barriers and other energies differed by a mean 0.018 eV (under 2%), and by at most 0.05 eV but for two reaction energies (0.13 and 0.28 eV), whose searches probably found different products. The other 2 weren't compared. RPBE has no dispersion term, so can put a state that dispersion binds, as it does a large adsorbed molecule, far too high. The methods' agreement is therefore also counted without it."], "members": [{"member": "AlN(10-10), with one OH on each top Al and one H on each top N; Al and OH", "r²SCAN+rVV10": -0.5, "HSE06-D3(BJ)": -0.36, "rev-vdW-DF2": -0.44, "RPBE": 0.09}, {"member": "GaN(10-10), with one OH on each top Ga and one H on each top N; Ga and OH", "r²SCAN+rVV10": -0.7, "HSE06-D3(BJ)": -0.51, "rev-vdW-DF2": -0.57, "RPBE": -0.05}, {"member": "amorphous Ta₂O₅ with 4.7 OH per nm²; Ta and OH", "note": "Its own record lists a doubt. Its path starts after some of the surface's atoms have changed their bonds, whose barrier wasn't calculated.", "r²SCAN+rVV10": -0.56, "HSE06-D3(BJ)": -0.38, "rev-vdW-DF2": -0.48, "RPBE": 0.04}, {"member": "hydroxylated MgO(111), with 13.1 bridging OH per nm²; Mg and OH", "note": "Its own record lists a doubt. Its saddle is very loose, or another motion's.", "r²SCAN+rVV10": 0.39, "HSE06-D3(BJ)": 0.31, "rev-vdW-DF2": 0.22, "RPBE": 0.19}, {"member": "hydroxylated bixbyite In₂O₃(111), with 3.4 bridging OH per nm²; In and OH", "note": "A path with no barrier was found."}, {"member": "hydroxylated bixbyite Y₂O₃(111), with 3.1 bridging OH per nm²; Y and OH", "note": "Only a later part of the step has a saddle. Its path starts after some of the surface's atoms have changed their bonds, whose barrier wasn't calculated."}, {"member": "hydroxylated hexagonal La₂O₃(0001), with 10.0 OH per nm²; La and OH", "note": "Only a later part of the step has a saddle."}, {"member": "hydroxylated monoclinic ZrO₂(-111), with 2.3 terminal OH, 2.3 bridging OH and 2.3 H₂O per nm²; Zr and OH", "note": "A path with no barrier was found."}, {"member": "hydroxylated rutile SnO₂(110), with 4.7 terminal OH and 4.7 bridging OH per nm²; Sn and OH", "note": "No saddle was found, and the barrier is unknown."}, {"member": "hydroxylated wurtzite ZnO(10-10), with 3.0 terminal OH, 3.0 bridging OH and 3.0 H₂O per nm²; Zn and OH", "r²SCAN+rVV10": -0.73, "HSE06-D3(BJ)": -0.6, "rev-vdW-DF2": -0.61, "RPBE": -0.26}, {"member": "hydroxylated α-Al₂O₃(1-102), with 4.1 terminal OH and 4.1 bridging OH per nm²; Al and OH", "note": "A path with no barrier was found."}, {"member": "hydroxylated β-Ga₂O₃(010), with 5.8 terminal OH and 5.8 bridging OH per nm²; Ga and OH", "r²SCAN+rVV10": -0.72, "HSE06-D3(BJ)": -0.55, "rev-vdW-DF2": -0.62, "RPBE": -0.28}], "agreement": {"margin": 0.03, "all methods but RPBE": {"on_each_member's_sign": {"agree": 6, "disagree": 0}, "on_each_pair's_order": {"agree": 11, "disagree": 0, "too_close_to_tell": 4}}, "all methods": {"on_each_member's_sign": {"agree": 4, "disagree": 2}, "on_each_pair's_order": {"agree": 11, "disagree": 0, "too_close_to_tell": 4}}, "HSE06-D3(BJ) against r²SCAN+rVV10": {"on_each_member's_sign": {"agree": 6, "disagree": 0}, "on_each_pair's_order": {"agree": 11, "disagree": 0, "too_close_to_tell": 4}, "mean_difference": 0.122, "mean_absolute_difference_as_percent_of_the_mean_size": 24.7, "mean_absolute_difference_in_changes_between_members_as_percent_of_their_mean_size": 23.9}, "rev-vdW-DF2 against r²SCAN+rVV10": {"on_each_member's_sign": {"agree": 6, "disagree": 0}, "on_each_pair's_order": {"agree": 12, "disagree": 0, "too_close_to_tell": 3}, "mean_difference": 0.0533, "mean_absolute_difference_as_percent_of_the_mean_size": 18.3, "mean_absolute_difference_in_changes_between_members_as_percent_of_their_mean_size": 26.6}, "RPBE against r²SCAN+rVV10": {"on_each_member's_sign": {"agree": 4, "disagree": 2}, "on_each_pair's_order": {"agree": 12, "disagree": 0, "too_close_to_tell": 3}, "mean_difference": 0.425, "mean_absolute_difference_as_percent_of_the_mean_size": 81.9, "mean_absolute_difference_in_changes_between_members_as_percent_of_their_mean_size": 75.8}}}, {"quantity": "the adsorption energy, in eV", "methods_and_checks": ["Plane-wave PAW DFT on slabs in VASP 6.6.1, with no zero-point terms. A learned potential proposed the structures, r²SCAN+rVV10 converged them, and any other method is a single point on those. This sort of step hasn't been checked against measurements. Where 17 saddles from the same search were set against experiments, mostly for small molecules on silicon and metals, r²SCAN+rVV10's energy from the gas was off by 0.38 eV on average (70% of their mean size), and too low in 16. These checks, and any counts of repeated searches, are from calculations in our DFT code, another code. The quickest 26 of 28 steps that were searched afresh in both codes had the same sort of outcome, though in one a search found only a part of the path. Their r²SCAN+rVV10 barriers and other energies differed by a mean 0.018 eV (under 2%), and by at most 0.05 eV but for two reaction energies (0.13 and 0.28 eV), whose searches probably found different products. The other 2 weren't compared. RPBE has no dispersion term, so can put a state that dispersion binds, as it does a large adsorbed molecule, far too high. The methods' agreement is therefore also counted without it."], "members": [{"member": "AlN(10-10), with one OH on each top Al and one H on each top N; Al and OH", "r²SCAN+rVV10": -0.8, "HSE06-D3(BJ)": -0.73, "rev-vdW-DF2": -0.74, "RPBE": -0.41}, {"member": "GaN(10-10), with one OH on each top Ga and one H on each top N; Ga and OH", "r²SCAN+rVV10": -0.87, "HSE06-D3(BJ)": -0.78, "rev-vdW-DF2": -0.79, "RPBE": -0.45}, {"member": "amorphous Ta₂O₅ with 4.7 OH per nm²; Ta and OH", "note": "Its own record lists a doubt. Its path starts after some of the surface's atoms have changed their bonds, whose barrier wasn't calculated.", "r²SCAN+rVV10": -1.05, "HSE06-D3(BJ)": -0.95, "rev-vdW-DF2": -1.01, "RPBE": -0.7}, {"member": "hydroxylated MgO(111), with 13.1 bridging OH per nm²; Mg and OH", "note": "Its own record lists a doubt.", "r²SCAN+rVV10": -0.9, "HSE06-D3(BJ)": -0.85, "rev-vdW-DF2": -0.85, "RPBE": -0.55}, {"member": "hydroxylated bixbyite In₂O₃(111), with 3.4 bridging OH per nm²; In and OH", "r²SCAN+rVV10": -1.05, "HSE06-D3(BJ)": -0.97, "rev-vdW-DF2": -0.96, "RPBE": -0.63}, {"member": "hydroxylated bixbyite Y₂O₃(111), with 3.1 bridging OH per nm²; Y and OH", "note": "Its own record lists a doubt. Its path starts with one bond already parted, for which no saddle was located. Its path starts after some of the surface's atoms have changed their bonds, whose barrier wasn't calculated.", "r²SCAN+rVV10": -0.82, "HSE06-D3(BJ)": -0.78, "rev-vdW-DF2": -0.72, "RPBE": -0.37}, {"member": "hydroxylated hexagonal La₂O₃(0001), with 10.0 OH per nm²; La and OH", "note": "Its own record lists a doubt. Its path starts with one bond already parted, for which no saddle was located.", "r²SCAN+rVV10": -1.1, "HSE06-D3(BJ)": -1.06, "rev-vdW-DF2": -1.03, "RPBE": -0.75}, {"member": "hydroxylated monoclinic ZrO₂(-111), with 2.3 terminal OH, 2.3 bridging OH and 2.3 H₂O per nm²; Zr and OH", "r²SCAN+rVV10": -0.85, "HSE06-D3(BJ)": -0.81, "rev-vdW-DF2": -0.8, "RPBE": -0.49}, {"member": "hydroxylated rutile SnO₂(110), with 4.7 terminal OH and 4.7 bridging OH per nm²; Sn and OH", "note": "Its own record lists a doubt.", "r²SCAN+rVV10": -0.76, "HSE06-D3(BJ)": -0.7, "rev-vdW-DF2": -0.64, "RPBE": -0.33}, {"member": "hydroxylated wurtzite ZnO(10-10), with 3.0 terminal OH, 3.0 bridging OH and 3.0 H₂O per nm²; Zn and OH", "r²SCAN+rVV10": -0.85, "HSE06-D3(BJ)": -0.81, "rev-vdW-DF2": -0.8, "RPBE": -0.55}, {"member": "hydroxylated β-Ga₂O₃(010), with 5.8 terminal OH and 5.8 bridging OH per nm²; Ga and OH", "r²SCAN+rVV10": -0.89, "HSE06-D3(BJ)": -0.78, "rev-vdW-DF2": -0.86, "RPBE": -0.54}], "agreement": {"margin": 0.03, "all methods but RPBE": {"on_each_member's_sign": {"agree": 11, "disagree": 0}, "on_each_pair's_order": {"agree": 39, "disagree": 0, "too_close_to_tell": 16}}, "all methods": {"on_each_member's_sign": {"agree": 11, "disagree": 0}, "on_each_pair's_order": {"agree": 38, "disagree": 1, "too_close_to_tell": 16}}, "HSE06-D3(BJ) against r²SCAN+rVV10": {"on_each_member's_sign": {"agree": 11, "disagree": 0}, "on_each_pair's_order": {"agree": 40, "disagree": 0, "too_close_to_tell": 15}, "mean_difference": 0.0655, "mean_absolute_difference_as_percent_of_the_mean_size": 7.2, "mean_absolute_difference_in_changes_between_members_as_percent_of_their_mean_size": 23.8}, "rev-vdW-DF2 against r²SCAN+rVV10": {"on_each_member's_sign": {"agree": 11, "disagree": 0}, "on_each_pair's_order": {"agree": 44, "disagree": 0, "too_close_to_tell": 11}, "mean_difference": 0.0673, "mean_absolute_difference_as_percent_of_the_mean_size": 7.4, "mean_absolute_difference_in_changes_between_members_as_percent_of_their_mean_size": 25.2}, "RPBE against r²SCAN+rVV10": {"on_each_member's_sign": {"agree": 11, "disagree": 0}, "on_each_pair's_order": {"agree": 43, "disagree": 0, "too_close_to_tell": 12}, "mean_difference": 0.379, "mean_absolute_difference_as_percent_of_the_mean_size": 42.0, "mean_absolute_difference_in_changes_between_members_as_percent_of_their_mean_size": 41.4}}}, {"quantity": "the reaction energy, in eV", "methods_and_checks": ["Plane-wave PAW DFT on slabs in VASP 6.6.1, with no zero-point terms. A learned potential proposed the structures, r²SCAN+rVV10 converged them, and any other method is a single point on those. This sort of step hasn't been checked against measurements. Where 17 saddles from the same search were set against experiments, mostly for small molecules on silicon and metals, r²SCAN+rVV10's energy from the gas was off by 0.38 eV on average (70% of their mean size), and too low in 16. These checks, and any counts of repeated searches, are from calculations in our DFT code, another code. The quickest 26 of 28 steps that were searched afresh in both codes had the same sort of outcome, though in one a search found only a part of the path. Their r²SCAN+rVV10 barriers and other energies differed by a mean 0.018 eV (under 2%), and by at most 0.05 eV but for two reaction energies (0.13 and 0.28 eV), whose searches probably found different products. The other 2 weren't compared. RPBE has no dispersion term, so can put a state that dispersion binds, as it does a large adsorbed molecule, far too high. The methods' agreement is therefore also counted without it."], "members": [{"member": "AlN(10-10), with one OH on each top Al and one H on each top N; Al and OH", "r²SCAN+rVV10": -0.43, "HSE06-D3(BJ)": -0.38, "rev-vdW-DF2": -0.4, "RPBE": -0.51}, {"member": "GaN(10-10), with one OH on each top Ga and one H on each top N; Ga and OH", "r²SCAN+rVV10": -0.25, "HSE06-D3(BJ)": -0.2, "rev-vdW-DF2": -0.22, "RPBE": -0.31}, {"member": "amorphous Ta₂O₅ with 4.7 OH per nm²; Ta and OH", "note": "Its own record lists a doubt. Its path starts after some of the surface's atoms have changed their bonds, whose barrier wasn't calculated. It's to the lowest product found, which is at another bond or site than the path. The path's own is +0.41 eV in r²SCAN+rVV10.", "r²SCAN+rVV10": -0.57, "HSE06-D3(BJ)": -0.53, "rev-vdW-DF2": -0.53, "RPBE": -0.61}, {"member": "hydroxylated MgO(111), with 13.1 bridging OH per nm²; Mg and OH", "note": "Its own record lists a doubt.", "r²SCAN+rVV10": -0.94, "HSE06-D3(BJ)": -0.87, "rev-vdW-DF2": -0.92, "RPBE": -1.05}, {"member": "hydroxylated bixbyite In₂O₃(111), with 3.4 bridging OH per nm²; In and OH", "r²SCAN+rVV10": -0.41, "HSE06-D3(BJ)": -0.38, "rev-vdW-DF2": -0.38, "RPBE": -0.48}, {"member": "hydroxylated bixbyite Y₂O₃(111), with 3.1 bridging OH per nm²; Y and OH", "note": "Its own record lists a doubt. Its path starts after some of the surface's atoms have changed their bonds, whose barrier wasn't calculated.", "r²SCAN+rVV10": -0.64, "HSE06-D3(BJ)": -0.61, "rev-vdW-DF2": -0.61, "RPBE": -0.7}, {"member": "hydroxylated hexagonal La₂O₃(0001), with 10.0 OH per nm²; La and OH", "note": "Its own record lists a doubt. It's to the lowest product found. The path's own is -0.74 eV in r²SCAN+rVV10.", "r²SCAN+rVV10": -0.9, "HSE06-D3(BJ)": -0.87, "rev-vdW-DF2": -0.87, "RPBE": -0.99}, {"member": "hydroxylated monoclinic ZrO₂(-111), with 2.3 terminal OH, 2.3 bridging OH and 2.3 H₂O per nm²; Zr and OH", "note": "It's to the lowest product found, which is at another bond or site than the path. The path's own is -0.33 eV in r²SCAN+rVV10.", "r²SCAN+rVV10": -0.51, "HSE06-D3(BJ)": -0.47, "rev-vdW-DF2": -0.47, "RPBE": -0.58}, {"member": "hydroxylated rutile SnO₂(110), with 4.7 terminal OH and 4.7 bridging OH per nm²; Sn and OH", "note": "Its own record lists a doubt.", "r²SCAN+rVV10": -0.22, "HSE06-D3(BJ)": -0.17, "rev-vdW-DF2": -0.18, "RPBE": -0.31}, {"member": "hydroxylated wurtzite ZnO(10-10), with 3.0 terminal OH, 3.0 bridging OH and 3.0 H₂O per nm²; Zn and OH", "r²SCAN+rVV10": -0.34, "HSE06-D3(BJ)": -0.31, "rev-vdW-DF2": -0.29, "RPBE": -0.39}, {"member": "hydroxylated α-Al₂O₃(1-102), with 4.1 terminal OH and 4.1 bridging OH per nm²; Al and OH", "note": "It's to the lowest product found, which is at another bond or site than the path. The path's own is -0.27 eV in r²SCAN+rVV10.", "r²SCAN+rVV10": -0.56, "HSE06-D3(BJ)": -0.52, "rev-vdW-DF2": -0.51, "RPBE": -0.61}, {"member": "hydroxylated β-Ga₂O₃(010), with 5.8 terminal OH and 5.8 bridging OH per nm²; Ga and OH", "note": "It's to the lowest product found. The path's own is -0.05 eV in r²SCAN+rVV10.", "r²SCAN+rVV10": -0.42, "HSE06-D3(BJ)": -0.38, "rev-vdW-DF2": -0.39, "RPBE": -0.51}], "agreement": {"margin": 0.03, "all methods but RPBE": {"on_each_member's_sign": {"agree": 12, "disagree": 0}, "on_each_pair's_order": {"agree": 60, "disagree": 0, "too_close_to_tell": 6}}, "all methods": {"on_each_member's_sign": {"agree": 12, "disagree": 0}, "on_each_pair's_order": {"agree": 58, "disagree": 0, "too_close_to_tell": 8}}, "HSE06-D3(BJ) against r²SCAN+rVV10": {"on_each_member's_sign": {"agree": 12, "disagree": 0}, "on_each_pair's_order": {"agree": 60, "disagree": 0, "too_close_to_tell": 6}, "mean_difference": 0.0417, "mean_absolute_difference_as_percent_of_the_mean_size": 8.1, "mean_absolute_difference_in_changes_between_members_as_percent_of_their_mean_size": 5.0}, "rev-vdW-DF2 against r²SCAN+rVV10": {"on_each_member's_sign": {"agree": 12, "disagree": 0}, "on_each_pair's_order": {"agree": 61, "disagree": 0, "too_close_to_tell": 5}, "mean_difference": 0.035, "mean_absolute_difference_as_percent_of_the_mean_size": 6.8, "mean_absolute_difference_in_changes_between_members_as_percent_of_their_mean_size": 3.8}, "RPBE against r²SCAN+rVV10": {"on_each_member's_sign": {"agree": 12, "disagree": 0}, "on_each_pair's_order": {"agree": 59, "disagree": 0, "too_close_to_tell": 7}, "mean_difference": -0.0717, "mean_absolute_difference_as_percent_of_the_mean_size": 13.9, "mean_absolute_difference_in_changes_between_members_as_percent_of_their_mean_size": 9.4}}}]}